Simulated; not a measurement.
{"formula": "LiNb3O8", "space_group": "Cmcm", "property": "effective masses", "method": {"name": "r²SCAN without spin–orbit coupling or phonons, as the bare bands' conductivity masses, averaged over each edge's carriers at 300 K", "program": "The DFT code and BoltzTraP2 26.3.1", "known_error": "We have no test on bands as narrow as its holes', whose masses depend strongly on the functional, and whose real carriers often hop as small polarons, while in our tests the electrons' masses of 12 semiconductors were 8% off HSE06's."}, "notes": ["A carrier's mass is the harmonic mean over directions.", "The distance to the next band is the least at one k-point, among the states within 0.1 eV of the edge.", "Values are capped at 50 mₑ. A heavier mass is only rough, and the interpolation's noise can make it far too light.", "Coordinates of k are in the reciprocal axes of the conventional cell.", "The remaining notes are on the crystal's structure and ground state.", "In a wide-gap oxide of Ti, V, Nb, Ta, Mo or W, the gap in r²SCAN is typically 0 to 15% below the measured edge of absorption, by our tests."], "values": {"electron_mass_mₑ": 1.1, "electron_masses_by_direction_mₑ": {"along a": 0.61, "along c": 0.94, "along b": "over 50"}, "electron_density_of_states_mass_mₑ": 2.0, "effective_density_of_conduction_states_at_300_K_per_cm3": 7.1e+19, "conduction_bottom_at": "Γ", "distance_to_the_next_conduction_band_eV": 0.04, "hole_mass_mₑ": 5.8, "hole_masses_by_direction_mₑ": {"along a": 3.1, "along c": 5.4, "along b": "over 50"}, "hole_density_of_states_mass_mₑ": 9.7, "effective_density_of_valence_states_at_300_K_per_cm3": 7.6e+20, "valence_top_at": "zone-boundary point k = (0.5, 0.5, 0.5)", "distance_to_the_next_valence_band_eV": 0.0}, "structure": {"cell": {"a": 3.804, "b": 20.675, "c": 8.832}, "sites": [["Li", "4c", 0, 0.0139, 0.25], ["Nb", "4c", 0, 0.2596, 0.25], ["Nb", "8f", 0, 0.1274, 0.5562], ["O", "4c", 0, 0.788, 0.25], ["O", "4c", 0, 0.9208, 0.25], ["O", "8f", 0, 0.0645, 0.0746], ["O", "8f", 0, 0.2039, 0.0919], ["O", "8f", 0, 0.3469, 0.0909]], "relaxed_in": "r²SCAN", "starting_structure": "a guess, made by putting other elements into another crystal's structure, and relaxing or resizing it with learned potentials"}, "ground_state": {"method": "r²SCAN", "program": "dft", "energy_above_hull_meV_per_atom": 36, "magnetic_order": "none"}, "notes_on_the_results": {"notes": ["Electrons, whose edge lies at Γ: 0.61 mₑ along a, 0.94 along c and 130 along b, with a harmonic mean of 1.10. Their density-of-states mass, with all bands and valleys, is 2.00 mₑ. At the edge's own wavevector, the next band lies 0.06 eV higher. Among the states within 0.1 eV of the edge, that vertical distance falls to about 0.04 eV.", "Holes, whose edge lies at the zone-boundary point k = (0.5, 0.5, 0.5): 3.10 mₑ along a, 5.39 along c and 110 along b, with a harmonic mean of 5.80. Their density-of-states mass, with all bands and valleys, is 9.68 mₑ. Two bands meet at the edge.", "The remaining notes are on the crystal's structure and ground state.", "The crystal lies 36 meV per atom above another structure of this formula, a measured one (COD 9015591) in space group P2_1/c."]}, "run_times": {"this_property": ["r²SCAN single point with band energies, 5 runs (24 atoms, 36 k-points): from 7 s (bands at 40 k-points) to 36 s (bands at 211 k-points) on 16 vCPUs, summing to 1.7 min.", "r²SCAN single point with band energies (24 atoms, 36 k-points, bands at 1 k-point): 11 s on 4 vCPUs (AMD EPYC).", "BoltzTraP2, band interpolation and Boltzmann transport (24 atoms, 8 bands, 426 irreducible k-points): 4 s on 4 vCPUs (Intel Xeon).", "Together these used 28 vCPU-minutes."]}}